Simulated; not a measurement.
{"material": "ZrO2 with Sr on 3.12% of the cation sites and Nb on 6.25% of the cation sites, stress-free", "series": ["Fluorite oxides with 1 Sr on cation sites and 2 Nb on cation sites, in a cell of 32 formula units, stress-free: the host changes", "ZrO2 with 1 X on cation sites and 2 Nb on cation sites, in a cell of 32 formula units, stress-free: the element X changes", "ZrO2 with n Sr on cation sites and 2n Nb on cation sites, in a cell of 32 formula units, stress-free: the number n changes"], "method": "Plane-wave PAW DFT in our DFT code, with static nuclei, in a neutral periodic cell of 32 formula units, Zr29Nb2SrO64. Structures were searched with the learned potential PET-MAD, which also proposed the steps, and relaxed on r²SCAN+rVV10's forces at the k-point (¼, ¼, ¼). Values in r²SCAN, PBEsol and LDA are each relaxed again in that functional, on its own lattice, and HSE06's are single points on the r²SCAN+rVV10 structures. Energies, gaps and charges are taken on four k-points that include Γ, after a search for lower electronic states, which also tries spin in the main method, and in the others if the gap is narrow. A gap is between the last filled and the first empty level there, a defect's included. The smooth cutoff is centred at 570 eV, or 510 eV in HSE06. The cell's edges are free and its angles held. The polar phase's long axis is a, its polar and spacer layers alternate along b, and its polar axis is c. Space groups are those of the pure oxides. The starting state was tested for a plateau by relaxing its atoms further, towards 0.001 eV/Å, and then its cell if they moved, and any fall of over 0.5 meV per formula unit was kept. The reversed states and any minimum on a route weren't tested so. The cations are in one fixed quasi-random arrangement. Coordinations are Hoppe's effective ones, with their weighted bond lengths. The dopants' and vacancies' sites aren't searched again in the reversed state, so it can differ in energy. Uniform reversal is a climbing elastic band on which the rows of anions along c are held in step, as is the ions' net shift along a and b. The atoms are otherwise free. A barrier is its top over the starting state. That top wasn't tested for a second unstable direction, so a lower way may lie beside it. The polarisation is half the charge that a reversal moves along c, by Berry phases. Those phases, and the images' and the reversed state's energies, are at (¼, ¼, ¼). The steepest slope is the field along c at which the band's own path would run downhill throughout. Nothing is relaxed in a field, so it only estimates the intrinsic coercive field. Real films switch by nuclei and moving walls, at lower fields. The free path holds no atoms, and its barrier depends on the cell's size. It was searched with PET-MAD, on which its way between the saddles rests. The other methods have only the saddle that is highest in the main one.", "known_errors": ["The checks against measurements give mean differences, for r²SCAN+rVV10 unless another method is named. Our marks were set beforehand. A value's is in brackets, and changes between compositions or stresses have to be within 50% of their size, with 80% going the right way.", "The polarisation by the tetragonal route, against spontaneous ones inferred from Y-doped HfO2 films: 12% off on 3 values (mark 20%). This met our marks.", "That polarisation, against √3 times the remanent one of (111) HfO2 films with Ce, Y or Zr: 2.1 times as large on 5 values (mark 20%); the changes are 46% off; 2 of 2 go the right way. This missed our marks. A remanent value counts only the part of a film that is polar and switches.", "The steepest slope of a uniform reversal's energy against its polarisation, on the route where it's least, against the coercive fields along c of (111) HfO2 films with Ce, Y or Zr: 7.7 times as large on 5 values (mark 50%). This missed our marks. Films switch by nuclei and moving walls.", "Barriers have no measured values. Other dopants weren't checked, nor the effects of vacancies or strain.", "VASP's r²SCAN+rVV10 differs by 4% on 22 barriers (of 74 meV per formula unit on average).", "In undoped crystals, on 24 barriers (of 106 meV per formula unit on average), the differences from the RPA are 5% for r²SCAN+rVV10, 7% for r²SCAN, 5% for PBEsol, 9% for LDA and 12% for HSE06.", "The free path is searched twice, the second time harder, and the lower sound one is kept. ", "Our DFT code warns that the Berry phases' mesh is coarse, but 2×2×4 k-points changed 15 polarisations by 0.3% at most.", "Another quasi-random arrangement of the dopants changed 48 uniform barriers by 11% on average, and 37 meV per formula unit at most."], "starting_state": {"r²SCAN+rVV10": {"a_b_c_A": [5.279, 5.066, 5.092], "volume_per_cation_site_A3": 34.04, "by_element": {"Nb": {"coordination": 6.5, "bond_A": 2.047, "bader_charge_e": 2.88}, "Zr": {"coordination": 6.7, "bond_A": 2.145, "bader_charge_e": 2.69}, "Sr": {"coordination": 6.9, "bond_A": 2.388, "bader_charge_e": 1.59}, "O": {"coordination": 3.3, "bond_A": 2.138, "bader_charge_e": -1.33}}, "mean_anion_shifts_from_fluorite_A": {"tetragonal_along_a": 0.359, "polar_along_c": 0.289, "antipolar_along_c": 0.282}}, "gap_eV": {"r²SCAN+rVV10": 3.53, "HSE06": 4.62}}, "uniform_reversal": {"by the tetragonal structure": {"motion": "The threefold oxygens go back through their fluorite sites, and the same layers end polar.", "barrier_meV_per_formula_unit": {"r²SCAN+rVV10": 33.6, "r²SCAN": 31.2, "PBEsol": 33.8, "HSE06": 30.9}, "polarisation_uC_per_cm2": {"r²SCAN+rVV10": 53.6, "r²SCAN": 51.1, "PBEsol": 54.2, "LDA": 56.6}, "steepest_slope_as_a_field_there_and_back_MV_per_cm": {"r²SCAN+rVV10": [9.0, 9.0], "r²SCAN": [8.2, 8.5], "PBEsol": [9.1, 9.2], "LDA": [9.5, 9.6]}, "reversed_state's_energy_meV_per_formula_unit": {"r²SCAN+rVV10": -5.2, "r²SCAN": -5.4, "PBEsol": -4.8, "LDA": -4.8}, "r²SCAN+rVV10": {"band": "It began as a straight one by the undistorted tetragonal structure, since a band by way of the relaxed tetragonal minimum was higher.", "anions'_mean_travel_against_the_cations_A": 0.576, "effective_charge_of_an_anion_over_that_travel_e": -1.98, "images": {"charge_switched_uC_per_cm2": [0.0, 7.3, 14.4, 21.4, 28.5, 39.9, 53.0, 66.2, 76.4, 84.6, 92.3, 99.6, 107.1], "energy_meV_per_formula_unit": [0.0, 6.0, 18.9, 30.2, 33.7, 26.2, 18.8, 25.4, 30.6, 26.3, 13.8, 0.6, -5.2], "largest_force_left_eV_per_A": 0.04}}, "top": {"r²SCAN+rVV10": {"a_b_c_A": [5.264, 5.095, 5.099], "volume_per_cation_site_A3": 34.19, "by_element": {"Nb": {"coordination": 5.5, "bond_A": 1.999, "bader_charge_e": 2.87}, "Zr": {"coordination": 6.3, "bond_A": 2.135, "bader_charge_e": 2.69}, "Sr": {"coordination": 7.5, "bond_A": 2.417, "bader_charge_e": 1.59}, "O": {"coordination": 3.1, "bond_A": 2.127, "bader_charge_e": -1.33}}, "mean_anion_shifts_from_fluorite_A": {"tetragonal_along_a": 0.312, "polar_along_c": 0.127, "antipolar_along_c": 0.099}}, "gap_eV": {"r²SCAN+rVV10": 3.73, "HSE06": 4.83}}}, "with the layers changing roles": {"motion": "The spacer layers turn polar as the polar ones turn into spacers. Halfway is the Pbcn structure, or the tetragonal one where the antipolar shift vanishes.", "barrier_meV_per_formula_unit": {"r²SCAN+rVV10": 33.8, "r²SCAN": 31.4, "PBEsol": 33.9, "HSE06": 31.0}, "polarisation_uC_per_cm2": {"r²SCAN+rVV10": 53.5, "r²SCAN": 51.2, "PBEsol": 54.3, "LDA": 56.6}, "steepest_slope_as_a_field_there_and_back_MV_per_cm": {"r²SCAN+rVV10": [8.9, 8.7], "r²SCAN": [8.3, 7.7], "PBEsol": [9.3, 9.2], "LDA": [9.5, 9.3]}, "reversed_state's_energy_meV_per_formula_unit": {"r²SCAN+rVV10": -0.6, "r²SCAN": -1.0, "PBEsol": -0.5, "LDA": -0.2}, "antipolar_shift_near_halfway_A": {"r²SCAN+rVV10": 0.0, "r²SCAN": 0.0, "PBEsol": 0.0, "LDA": 0.01}, "r²SCAN+rVV10": {"anions'_mean_travel_against_the_cations_A": 0.575, "effective_charge_of_an_anion_over_that_travel_e": -1.98, "images": {"charge_switched_uC_per_cm2": [0.0, 6.1, 12.1, 19.0, 28.3, 33.7, 41.7, 54.7, 66.3, 77.9, 81.2, 88.4, 94.7, 100.9, 107.1], "energy_meV_per_formula_unit": [0.0, 4.6, 15.1, 27.2, 33.9, 31.9, 24.7, 18.7, 25.9, 33.0, 32.3, 25.3, 14.1, 3.8, -0.6], "largest_force_left_eV_per_A": 0.08}}, "top": {"r²SCAN+rVV10": {"a_b_c_A": [5.265, 5.096, 5.099], "volume_per_cation_site_A3": 34.2, "by_element": {"Nb": {"coordination": 5.6, "bond_A": 2.001, "bader_charge_e": 2.87}, "Zr": {"coordination": 6.3, "bond_A": 2.136, "bader_charge_e": 2.69}, "Sr": {"coordination": 7.5, "bond_A": 2.417, "bader_charge_e": 1.59}, "O": {"coordination": 3.1, "bond_A": 2.128, "bader_charge_e": -1.33}}, "mean_anion_shifts_from_fluorite_A": {"tetragonal_along_a": 0.312, "polar_along_c": 0.129, "antipolar_along_c": 0.103}}, "gap_eV": {"r²SCAN+rVV10": 3.72, "HSE06": 4.82}}}, "across the cation planes": {"motion": "The threefold oxygens go on through a plane of cations, by the Pbcm structure. That moves charge the opposite way to the other two routes.", "barrier_meV_per_formula_unit": {"r²SCAN+rVV10": 121.3, "r²SCAN": 132.9, "PBEsol": 124.0, "LDA": 121.8, "HSE06": 151.7}, "polarisation_uC_per_cm2": {"r²SCAN+rVV10": 66.2, "r²SCAN": 67.9, "PBEsol": 66.1, "LDA": 65.7}, "steepest_slope_as_a_field_there_and_back_MV_per_cm": {"r²SCAN+rVV10": [13.8, 14.3], "r²SCAN": [14.6, 15.3], "PBEsol": [14.7, 15.4], "LDA": [15.1, 15.4]}, "reversed_state's_energy_meV_per_formula_unit": {"r²SCAN+rVV10": -0.7, "r²SCAN": -1.0, "PBEsol": -0.6, "LDA": -0.2}, "r²SCAN+rVV10": {"anions'_mean_travel_against_the_cations_A": 0.697, "effective_charge_of_an_anion_over_that_travel_e": -2.02, "images": {"charge_switched_uC_per_cm2": [0.0, 8.7, 19.1, 48.5, 67.3, 85.4, 101.2, 114.1, 124.2, 132.4], "energy_meV_per_formula_unit": [0.0, 7.8, 31.9, 70.5, 106.2, 121.4, 106.4, 69.7, 30.9, 6.7, -0.7], "largest_force_left_eV_per_A": 0.04}}, "top": {"r²SCAN+rVV10": {"a_b_c_A": [5.299, 4.997, 5.029], "volume_per_cation_site_A3": 33.29, "by_element": {"Nb": {"coordination": 5.7, "bond_A": 1.997, "bader_charge_e": 2.86}, "Zr": {"coordination": 6.2, "bond_A": 2.132, "bader_charge_e": 2.67}, "Sr": {"coordination": 6.8, "bond_A": 2.415, "bader_charge_e": 1.59}, "O": {"coordination": 3.0, "bond_A": 2.111, "bader_charge_e": -1.33}}, "mean_anion_shifts_from_fluorite_A": {"tetragonal_along_a": 0.37, "polar_along_c": 0.638, "antipolar_along_c": 0.637}}, "gap_eV": {"r²SCAN+rVV10": 3.68, "HSE06": 4.75}}}}, "easiest_uniform_route": {"r²SCAN+rVV10": "by the tetragonal structure or with the layers changing roles (within 2 meV)", "r²SCAN": "by the tetragonal structure or with the layers changing roles (within 2 meV)", "PBEsol": "by the tetragonal structure or with the layers changing roles (within 2 meV)", "HSE06": "by the tetragonal structure or with the layers changing roles (within 2 meV)"}, "lowest_free_path_found": {"search": "PET-MAD relaxed 14 paths, towards 3 reversed states. The one that was kept, by its r²SCAN+rVV10 top, began as the route by the tetragonal structure, taken as a moving front. It has 2 high summits in PET-MAD, of which r²SCAN+rVV10 refined 1.", "barrier_meV_per_formula_unit": {"r²SCAN+rVV10": 29.0, "r²SCAN": 26.6, "PBEsol": 29.1, "LDA": 26.6, "HSE06": 25.8}, "r²SCAN+rVV10": {"barrier_eV_per_cell": 0.93, "barrier_over_the_lowest_uniform_one": 0.86, "rows_of_oxygen_at_the_top": {"under a fifth of the way": 2, "on their way": 6, "over four fifths of the way": 0}}, "top": {"r²SCAN+rVV10": {"a_b_c_A": [5.265, 5.095, 5.1], "volume_per_cation_site_A3": 34.2, "by_element": {"Nb": {"coordination": 5.4, "bond_A": 1.987, "bader_charge_e": 2.87}, "Zr": {"coordination": 6.4, "bond_A": 2.138, "bader_charge_e": 2.69}, "Sr": {"coordination": 7.6, "bond_A": 2.42, "bader_charge_e": 1.59}, "O": {"coordination": 3.1, "bond_A": 2.129, "bader_charge_e": -1.33}}, "mean_anion_shifts_from_fluorite_A": {"tetragonal_along_a": 0.313, "polar_along_c": 0.128, "antipolar_along_c": 0.102}}, "gap_eV": {"r²SCAN+rVV10": 3.72, "HSE06": 4.83}}}, "changes": {"from": "ZrO2, stress-free", "the barrier to uniform reversal by the tetragonal structure, in meV per formula unit": {"r²SCAN+rVV10": -8.6, "r²SCAN": -9.6, "PBEsol": -7.7, "HSE06": -10.2, "methods_agree_on_the_sign": "yes"}, "the barrier to uniform reversal with the layers changing roles, in meV per formula unit": "Not compared, as the two cases' bands pass by different structures halfway.", "the barrier to uniform reversal across the cation planes, in meV per formula unit": {"r²SCAN+rVV10": -7.8, "r²SCAN": -9.5, "PBEsol": -10.8, "LDA": -8.9, "HSE06": -12.1, "methods_agree_on_the_sign": "yes"}, "the barrier on the lowest free path found, in meV per formula unit": {"r²SCAN+rVV10": -13.2, "r²SCAN": -14.2, "PBEsol": -12.5, "LDA": -11.7, "HSE06": -15.1, "methods_agree_on_the_sign": "yes", "note": "The two paths differ in kind, as only one has its rows in step at its top."}, "the polarisation that reverses by the tetragonal structure, in μC/cm²": {"r²SCAN+rVV10": -0.1, "r²SCAN": -0.6, "PBEsol": -0.3, "LDA": 0.2, "methods_agree_on_the_sign": "too close to tell"}, "the polarisation that reverses across the cation planes, in μC/cm²": {"r²SCAN+rVV10": -0.3, "r²SCAN": 0.1, "PBEsol": -0.1, "LDA": -0.4, "methods_agree_on_the_sign": "too close to tell"}}, "r²SCAN+rVV10_structure_at_the_top_by_the_tetragonal_structure": {"cell_A": [[10.529, 0.0, 0.0], [0.0, 10.19, 0.0], [0.0, 0.0, 10.198]], "fractional_positions": {"Nb": "0.0101 0.0031 0.0110; 0.5083 0.5114 0.5033", "Zr": "0.0038 0.0018 0.5107; 0.9960 0.2474 0.2617; 0.9859 0.2489 0.7632; 0.0092 0.5043 0.0116; 0.0053 0.5024 0.5106; 0.9915 0.7427 0.2574; 0.9950 0.7437 0.7589; 0.2472 0.0036 0.2644; 0.2438 0.0013 0.7608; 0.2583 0.2500 0.0142; 0.2500 0.2426 0.5137; 0.2422 0.4989 0.7634; 0.2578 0.7440 0.0105; 0.2515 0.7493 0.5106; 0.5095 0.0029 0.0068; 0.5081 0.0066 0.5097; 0.4957 0.2436 0.2551; 0.4869 0.2501 0.7571; 0.5053 0.4984 0.0151; 0.4910 0.7519 0.2611; 0.4915 0.7426 0.7595; 0.7455 0.9982 0.2615; 0.7391 0.0088 0.7575; 0.7543 0.2499 0.0092; 0.7559 0.2475 0.5067; 0.7478 0.4984 0.2613; 0.7400 0.5071 0.7613; 0.7507 0.7444 0.0142; 0.7598 0.7495 0.5109", "Sr": "0.2479 0.5029 0.2663", "O": "0.1534 0.1320 0.1378; 0.1028 0.1254 0.3874; 0.1410 0.1331 0.6428; 0.0942 0.1262 0.8926; 0.0860 0.3782 0.1480; 0.1439 0.3749 0.4254; 0.0743 0.3981 0.6724; 0.1608 0.3856 0.9102; 0.1292 0.6505 0.1294; 0.0982 0.6400 0.3978; 0.1490 0.6335 0.6407; 0.1035 0.6295 0.8839; 0.0778 0.9021 0.1557; 0.1587 0.8874 0.4049; 0.0889 0.8872 0.6559; 0.1670 0.8931 0.9125; 0.4028 0.1057 0.1418; 0.3547 0.1338 0.3833; 0.3931 0.1086 0.6385; 0.3501 0.1210 0.8876; 0.3631 0.3520 0.1425; 0.4184 0.3763 0.4154; 0.3239 0.3463 0.6655; 0.4096 0.3700 0.8980; 0.4035 0.6274 0.1287; 0.3734 0.6359 0.4032; 0.4027 0.5998 0.6399; 0.3516 0.6217 0.8825; 0.3312 0.8564 0.1613; 0.4058 0.8816 0.3992; 0.3358 0.8516 0.6617; 0.4167 0.8625 0.9061; 0.6509 0.1313 0.1393; 0.6069 0.1337 0.3886; 0.6421 0.1406 0.6381; 0.6004 0.1344 0.8860; 0.5989 0.3861 0.1566; 0.6597 0.3950 0.4145; 0.5729 0.4005 0.6527; 0.6589 0.3872 0.9028; 0.6475 0.6306 0.1417; 0.6060 0.6292 0.3888; 0.6456 0.6371 0.6361; 0.6018 0.6314 0.8890; 0.5888 0.8872 0.1533; 0.6578 0.8844 0.4042; 0.5859 0.8920 0.6573; 0.6701 0.8906 0.9069; 0.9059 0.1063 0.1344; 0.8538 0.1187 0.3859; 0.8919 0.1186 0.6375; 0.8501 0.1178 0.8895; 0.8382 0.3494 0.1609; 0.9034 0.3665 0.4018; 0.8283 0.3609 0.6582; 0.9066 0.3655 0.9078; 0.8917 0.6064 0.1410; 0.8537 0.6210 0.3882; 0.8947 0.6189 0.6389; 0.8522 0.6254 0.8866; 0.8342 0.8518 0.1607; 0.9079 0.8662 0.4038; 0.8389 0.8641 0.6588; 0.9257 0.8692 0.9153"}}, "run_times": ["tighter r²SCAN+rVV10 relaxations of the phases in our DFT code, 12 runs (96 atoms): 43 to 82 s each on 8 vCPUs (AMD EPYC 9755).", "one route's r²SCAN+rVV10 relaxations and elastic bands in our DFT code, with starts and steps from PET-MAD, 4 runs (96 atoms): 546 to 1,595 s each on 8 vCPUs (AMD EPYC 9755).", "a search for paths with PET-MAD, and its r²SCAN+rVV10 saddles in our DFT code, 2 runs (96 atoms): 882 to 1,302 s each on 16 vCPUs (AMD EPYC, Intel Xeon).", "r²SCAN+rVV10 single points in our DFT code, with a search for lower electronic states and Bader charges (96 atoms): 981 s on 8 vCPUs (AMD EPYC).", "the phases, bands and saddle relaxed again in r²SCAN, in our DFT code, with steps from PET-MAD (96 atoms): 1,069 s on 8 vCPUs (AMD EPYC).", "tighter r²SCAN relaxations of the phases in our DFT code (96 atoms): 223 s on 8 vCPUs (AMD EPYC 9755).", "r²SCAN single points in our DFT code, with a search for lower electronic states (96 atoms): 844 s on 8 vCPUs (AMD EPYC 9755).", "the phases, bands and saddle relaxed again in PBEsol, in our DFT code, with steps from PET-MAD (96 atoms): 820 s on 8 vCPUs (AMD EPYC).", "tighter PBEsol relaxations of the phases in our DFT code (96 atoms): 113 s on 8 vCPUs (AMD EPYC).", "PBEsol single points in our DFT code, with a search for lower electronic states (96 atoms): 163 s on 8 vCPUs (AMD EPYC 9755).", "the phases, bands and saddle relaxed again in LDA, in our DFT code, with steps from PET-MAD (96 atoms): 1,258 s on 8 vCPUs (AMD EPYC).", "tighter LDA relaxations of the phases in our DFT code (96 atoms): 161 s on 8 vCPUs (AMD EPYC 9755).", "LDA single points in our DFT code, with a search for lower electronic states (96 atoms): 199 s on 8 vCPUs (AMD EPYC 9755).", "HSE06 single points in our DFT code, with a search for lower electronic states (96 atoms): 57 s on one H100.", "r²SCAN+rVV10 single points in our DFT code, with a search for lower electronic states and Berry phases (96 atoms): 1,124 s on 8 vCPUs (AMD EPYC).", "r²SCAN single points in our DFT code, with a search for lower electronic states and Berry phases (96 atoms): 2,158 s on 8 vCPUs (AMD EPYC 9755).", "PBEsol single points in our DFT code, with a search for lower electronic states and Berry phases (96 atoms): 648 s on 8 vCPUs (AMD EPYC 9755).", "LDA single points in our DFT code, with a search for lower electronic states and Berry phases (96 atoms): 709 s on 8 vCPUs (AMD EPYC 9755).", "r²SCAN+rVV10 single points in our DFT code, with a search for lower electronic states, 2 runs (96 atoms): 184 to 198 s each on 8 vCPUs (AMD EPYC 9755)."]}